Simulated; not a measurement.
{"formula": "Al2GeSe4", "space_group": "Cccm", "property": "spin–orbit splittings at the band edges", "method": {"name": "r²SCAN with spin–orbit coupling", "program": "dft", "known_error": "In our tests on 11 semiconductors with no atom heavier than tellurium, r²SCAN's split-off energies were typically 5% under the measured ones (in Carrier and Wei, arXiv:cond-mat/0403409), while its gaps are usually too narrow, and its spin splittings have had only one test against measurement (Sakano et al., arXiv:1205.3005)."}, "notes": ["The bands, and so the gap, were made self-consistent with spin–orbit coupling, with no atom moved.", "The crystal has an inversion, which with time reversal keeps every level twofold, so no band's spins are split.", "Coordinates of k are in the reciprocal axes of the conventional cell.", "The remaining notes are on the crystal's structure and ground state.", "The gap in r²SCAN is typically 20 to 30% too narrow, by our tests."], "structure": {"cell": {"a": 6.233, "b": 10.44, "c": 10.396}, "sites": [["Al", "8l", 0.0016, 0.2633, 0], ["Ge", "4a", 0, 0, 0.25], ["Se", "8k", 0.25, 0.25, 0.1757], ["Se", "8l", 0.2282, 0.9239, 0]], "relaxed_in": "r²SCAN", "starting_structure": "a guess, made by putting other elements into another crystal's structure, and relaxing or resizing it with learned potentials"}, "values": {"r²SCAN_gap_without_the_coupling_eV": 1.76, "r²SCAN_gap_with_the_coupling_eV": 1.75, "valence_top_at": "zone-boundary point k = (0, 1, 0)", "conduction_bottom_at": "near k = (0, 1, 0.42)", "valence_spin_splitting_meV": 0, "valence_spin_splitting_coefficient_α_eV_Å": 0, "conduction_spin_splitting_meV": 0, "conduction_spin_splitting_coefficient_α_eV_Å": 0}, "ground_state": {"method": "r²SCAN", "program": "dft", "energy_above_hull_meV_per_atom": 119, "magnetic_order": "none"}, "notes_on_the_results": {"notes": ["Without the coupling, neither edge is a threefold level that lies clear of the other bands, so no split-off energy is given."]}, "run_times": {"this_property": ["r²SCAN+SOC single point with band energies (14 atoms, 32 k-points, with a search for the band edges over many further k-points): 25 s on 16 vCPUs (AMD EPYC)."]}}